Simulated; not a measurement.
{"formula": "Mg3ZnS4", "space_group": "P-43m", "property": "dielectric response", "method": {"name": "r²SCAN perturbation theory, at 0 K", "program": "dft", "known_error": "In our tests against measurements, in r²SCAN, electronic permittivities of main-group and closed-shell compounds were typically 4% too high (65 crystals), and static ones under 20 were 4% off (85, mostly measured at room temperature)."}, "notes": ["The indices and the reflectance, at normal incidence, hold well below the gap and above the vibrations, and the polarisability is by Clausius and Mossotti's relation.", "Tensors have x along a and y in the plane of a and b, and a Born tensor is that of the atom at its site's listed position, with a row for each direction of the field.", "The listed frequencies are harmonic, at Γ and transverse, with each degenerate set given once. Stability away from Γ wasn't calculated.", "The static permittivity is for a cell that keeps its shape, so it leaves out any part from a piezoelectric strain.", "The remaining notes are on the crystal's structure and ground state.", "The gap in r²SCAN is typically 20 to 30% too narrow, by our tests."], "structure": {"cell": {"a": 5.594}, "sites": [["Mg", "3c", 0, 0.5, 0.5], ["Zn", "1a", 0, 0, 0], ["S", "4e", 0.2437, 0.2437, 0.2437]], "relaxed_in": "r²SCAN", "starting_structure": "a calculated one from the Alexandria database"}, "values": {"static_permittivity": 6.84, "electronic_permittivity": 4.13, "ionic_permittivity": 2.71, "refractive_index": 2.03, "principal_refractive_indices": [2.032, 2.032, 2.032], "birefringence": 0.0, "reflectance_below_the_gap": 0.116, "electronic_polarisability_Å3_per_formula_unit": 21.3, "static_permittivity_tensor": [[6.84, 0, 0], [0, 6.84, 0], [0, 0, 6.84]], "electronic_permittivity_tensor": [[4.13, 0, 0], [0, 4.13, 0], [0, 0, 4.13]], "born_charges_e": [{"site": "Mg", "mean": 1.91, "tensor": [[1.65, 0, 0], [0, 2.04, 0], [0, 0, 2.04]]}, {"site": "Zn", "mean": 1.96}, {"site": "S", "mean": -1.92, "tensor": [[-1.92, -0.11, -0.11], [-0.11, -1.92, -0.11], [-0.11, -0.11, -1.92]]}], "infrared_active_frequencies_cm-1": [110, 257, 341, 345], "permittivity_that_each_adds": [0.06, 0.72, 0.99, 0.93], "other_optical_frequencies_cm-1": [128, 296, 302, 342], "highest_polar_longitudinal_frequency_cm-1": 423}, "ground_state": {"method": "r²SCAN", "program": "dft", "energy_above_hull_meV_per_atom": 35, "magnetic_order": "none"}, "notes_on_the_results": {"notes": ["Of the 2.71 that the ions add to the mean permittivity, 0.99 comes from the vibration at 341 cm⁻¹ (kinetic energy 55% Mg and 45% S), 0.93 from that at 345 cm⁻¹ (84% Mg and 16% S) and 0.72 from that at 257 cm⁻¹ (62% S and 29% Zn). The polar vibrations' mean frequency, weighted by what each adds and taken over inverse squares, is 311 cm⁻¹. That leaves out those under 257 cm⁻¹, which together add only 0.06.", "The lowest optical vibration's kinetic energy is 46% Zn, 30% S and 24% Mg, and the highest one's 84% Mg and 16% S."]}, "run_times": {"this_property": ["r²SCAN DFPT Γ-point phonons, permittivity and Born charges with their ground state (8 atoms, 54 k-points, further k-points of its own for the field's response): 38 s on 4 vCPUs (AMD EPYC)."]}}